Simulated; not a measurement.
{"formula": "Al4Sb3As", "space_group": "P-43m", "property": "electronic permittivity and Born charges", "method": {"name": "HSE06 perturbation theory, with the ions held, on the structure from r²SCAN+rVV10", "program": "dft", "known_error": "In our tests of HSE06 on 19 crystals without moments, the electronic permittivity was typically 2% from the measured one, and at worst 35% too low."}, "notes": ["The indices and the reflectance, at normal incidence, hold well below the gap and above the vibrations, and the polarisability is by Clausius and Mossotti's relation.", "Tensors have x along a and y in the plane of a and b, and a Born tensor is that of the atom at its site's listed position, with a row for each direction of the field.", "The structure's stability wasn't tested in HSE06.", "The values leave out spin–orbit coupling.", "The remaining notes are on the crystal's structure and ground state.", "Without spin–orbit coupling, a narrow gap in r²SCAN+rVV10 of a compound of Sb, Te, Hg or Tl can be too wide as well as too narrow.", "With spin–orbit coupling a gap in r²SCAN+rVV10 is usually too narrow, so it needn't be nearer the real one than the gap without."], "caution": "Some of these results are doubtful; see the notes after them.", "values": {"electronic_permittivity": 9.63, "refractive_index": 3.1, "principal_refractive_indices": [3.103, 3.103, 3.103], "birefringence": 0.0, "reflectance_below_the_gap": 0.263, "electronic_polarisability_Å3_per_formula_unit": 38.9, "electronic_permittivity_tensor": [[9.63, 0, 0], [0, 9.63, 0], [0, 0, 9.63]], "born_charges_e": [{"site": "Al", "mean": 1.94, "tensor": [[1.94, 0.07, 0.07], [0.07, 1.94, 0.07], [0.07, 0.07, 1.94]]}, {"site": "Sb", "mean": -1.83, "tensor": [[-1.53, 0, 0], [0, -1.97, 0], [0, 0, -1.97]]}, {"site": "As", "mean": -2.27}]}, "structure": {"cell": {"a": 6.035}, "sites": [["Al", "4e", 0.2402, 0.2402, 0.2402], ["Sb", "3c", 0, 0.5, 0.5], ["As", "1a", 0, 0, 0]], "relaxed_in": "r²SCAN+rVV10", "starting_structure": "an ordered model of a disordered alloy, made by putting other elements into a structure from the Materials Project or the Crystallography Open Database and relaxing it with the learned potential PET-OMat"}, "ground_state": {"method": "r²SCAN+rVV10", "program": "dft", "energy_above_hull_meV_per_atom": 25, "magnetic_order": "none"}, "notes_on_the_results": {"notes": ["Where the gap without exact exchange is narrow or closed, as it is here, HSE06's electronic permittivity can be far off."]}, "run_times": {"this_property": ["HSE06 single point (8 atoms, 54 k-points): 16 s on 16 vCPUs (AMD EPYC).", "HSE06 DFPT permittivity and Born charges with their ground state (8 atoms, 54 k-points, 288-point k-mesh for the field's response in a reduced basis, 2×2×2 k-mesh for the exact exchange in that response): 6.4 min on 32 vCPUs (AMD EPYC).", "Together these used 3.5 vCPU-hours."]}}